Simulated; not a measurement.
{"formula": "CuHg2BSe4", "space_group": "I-4", "property": "lattice thermal conductivity", "of": {"temperature_K": 300}, "method": {"name": "the phonons' Boltzmann equation with three-phonon, four-phonon and isotope scattering but none by electrons, and wave-like tunnelling between branches, on forces from r²SCAN", "program": "The DFT code, phono3py 4.13 and FourPhonon 1.3, with our own scripts for the force constants", "known_error": "In our test of r²SCAN near 300 K on 7 crystals with such strongly damped phonons, it was typically a factor of 1.4 from the measured value, and mostly too low. None of those was a metal or a magnet, or held hydrogen."}, "notes": ["The crystal is taken as perfectly ordered, and any mixing of its elements on one kind of site, as in a solid solution, would usually lower the conductivity, and greatly if their masses differ widely.", "The conductivity is a mean over directions, for the perfect lattice as it is at 0 K, whether or not that survives to this temperature.", "The force constants were fitted to the forces in 178 randomly displaced supercells, without the long-range forces of Born charges, which need a gap.", "In r²SCAN the crystal has no gap, or one of under 0.1 eV. Heat that electrons carry, which is most of a good metal's, is left out, and so is their scattering of phonons. In our test, InAs, InSb and black phosphorus, whose calculated gaps are under 0.1 eV, came within 13% of their measured conductivities. Cu, TiC and θ-TaN came within 15% of the lattice's part in published calculations that have that scattering, but W was 4 times as high. Al was about 2 to 3.5 times as high as published even without it. TiN, HfN, TaC and NbC, which were checked for their high values, were 4 to 9 times as high as published lattice parts.", "The strongest bonds set the cubic forces' share, which says little of a loosely held atom.", "The carriers' medians are weighted by the heat that each mode carries, and that of the free path needn't be the product of the other two. These medians follow whichever modes still carry the heat, so more scattering can raise them.", "Branches are counted from the lowest at each wavevector.", "The phonons' mesh has 1,210 wavevectors, and a listed mode's share of the heat is that of all its equivalent wavevectors together. The modes nearest Γ also stand for the longer waves that the mesh misses, so their shares, and those of the lowest frequencies, depend on the mesh. The four-phonon rates are sampled at random, so the lifetime and share of a mode that is scattered mostly that way can be far off.", "Tunnelling between branches is in the conductivity, and is left out of the shares of the heat and of the medians.", "The grains' walls are taken to scatter every phonon. The values by axis within one grain have the bulk crystal's tunnelling.", "An element's sites are numbered in the order in which the structure lists them.", "The heat capacity and the diffusivity too are the vibrations' alone.", "The supercells' electrons are smeared by 0.2 eV, which weakens any anomaly that comes from the Fermi surface.", "Wavevectors q are in the reciprocal axes of the conventional cell.", "The values leave out spin–orbit coupling.", "The remaining notes are on the crystal's structure and ground state.", "r²SCAN puts Cu's and Ag's filled d levels too high, so such a compound's gap is typically 0.6 to 1.1 eV too narrow, and can close."], "caution": "Some of these results are doubtful; see the notes after them.", "values": {"conductivity_W_per_m_K": 0.68, "conductivity_by_axis_W_per_m_K": {"a": 0.72, "b": 0.72, "c": 0.6}, "isotopically_pure_conductivity_W_per_m_K": 0.7, "conductivity_in_100_nm_grains_W_per_m_K": 0.51, "conductivity_by_axis_within_one_100_nm_grain_W_per_m_K": {"a": 0.56, "b": 0.56, "c": 0.41}, "frequency_below_which_heat_is_carried_in_100_nm_grains_cm-1": {"50%": 33, "90%": 102}, "percent_of_heat_by_the_lowest_three_branches_in_100_nm_grains": 50, "lattice_thermal_diffusivity_mm2_per_s": 0.4, "isochoric_heat_capacity_MJ_per_m3_K": 1.7, "heat_carriers": {"median_free_path_nm": 26, "median_speed_km_per_s": 1.5, "median_lifetime_ps": 13, "percent_of_heat_capacity_that_carries_half_the_heat": 0.29}, "frequency_below_which_heat_is_carried_cm-1": {"50%": 19, "90%": 90}, "percent_of_heat_by_frequency_cm-1": {"0 to 20": 51, "20 to 40": 22, "40 to 60": 13, "60 to 80": 3, "80 to 100": 4, "100 to 120": 2, "120 to 140": 2, "over 140": 3}, "percent_of_heat_by_branch": {"1": 25, "2": 22, "3": 16, "4": 6, "5": 11, "6": 5, "7 to 24": 15}, "modes_that_carry_the_most_heat": [{"branch": 3, "at": "q = (1/11, 0, 0)", "equivalent_wavevectors": 4, "frequency_cm-1": 19, "speed_km_per_s": 3.4, "lifetime_ps": 31, "percent_of_heat": 8.3}, {"branch": 2, "at": "q = (1/11, 0, 0)", "equivalent_wavevectors": 4, "frequency_cm-1": 11, "speed_km_per_s": 2.0, "lifetime_ps": 61, "percent_of_heat": 5.6}, {"branch": 1, "at": "q = (1/11, 1/11, 0)", "equivalent_wavevectors": 4, "frequency_cm-1": 11, "speed_km_per_s": 1.4, "lifetime_ps": 110, "percent_of_heat": 4.4}, {"branch": 3, "at": "q = (0, 0, 1/5)", "equivalent_wavevectors": 2, "frequency_cm-1": 19, "speed_km_per_s": 2.8, "lifetime_ps": 38, "percent_of_heat": 4.2}, {"branch": 1, "at": "q = (1/11, 0, 1/5)", "equivalent_wavevectors": 8, "frequency_cm-1": 11, "speed_km_per_s": 1.3, "lifetime_ps": 60, "percent_of_heat": 4.1}, {"branch": 1, "at": "q = (1/11, 0, 0)", "equivalent_wavevectors": 4, "frequency_cm-1": 10, "speed_km_per_s": 1.8, "lifetime_ps": 48, "percent_of_heat": 3.6}, {"branch": 1, "at": "q = (0, 0, 1/5)", "equivalent_wavevectors": 2, "frequency_cm-1": 13, "speed_km_per_s": 1.9, "lifetime_ps": 72, "percent_of_heat": 3.5}, {"branch": 2, "at": "q = (0, 0, 1/5)", "equivalent_wavevectors": 2, "frequency_cm-1": 13, "speed_km_per_s": 1.9, "lifetime_ps": 72, "percent_of_heat": 3.5}], "heat_capacity_weighted_anharmonic_linewidth_percent_of_frequency": 4.4, "cubic_forces_at_classical_thermal_displacements_percent_of_harmonic": 22, "four_phonon_percent_of_heat_carrying_phonons_scattering": 29, "tunnelling_percent_of_conductivity": 15}, "structure": {"cell": {"a": 5.775, "c": 10.766}, "sites": [["Cu", "2a", 0, 0, 0], ["Hg", "2b", 0, 0, 0.5], ["Hg", "2c", 0, 0.5, 0.25], ["B", "2d", 0, 0.5, 0.75], ["Se", "8g", 0.1837, 0.2766, 0.8656]], "relaxed_in": "r²SCAN", "starting_structure": "a calculated one from the Alexandria database"}, "ground_state": {"method": "r²SCAN", "program": "dft", "energy_above_hull_meV_per_atom": 38, "magnetic_order": "none"}, "notes_on_the_results": {"notes": ["The conductivity would be 47% higher without four-phonon scattering, and 1% lower in the relaxation-time approximation.", "Our own correction for the longest sound waves, which phono3py's mesh samples poorly, gives 16% of the conductivity.", "Tunnelling isn't calculated again for the mean values without four-phonon scattering, with one isotope of each element and in grains, but is held at 0.10 W/(m K).", "By the fitted force constants, the lowest optical mode at Γ is 27 cm⁻¹, moving the atoms mostly perpendicular to c, with 76% of its kinetic energy on Hg (44% on Hg2 and 32% on Hg1) and 19% on Se; and the lowest mode of the waves that double the cell, at the zone-boundary point q = (0, 0, 1), is 22 cm⁻¹, moving the atoms mostly perpendicular to c, with 83% of its kinetic energy on Hg (47% on Hg2 and 36% on Hg1) and 17% on Se. Under 40 cm⁻¹ the fit can be off by tens of cm⁻¹, and can hide a weak instability.", "At 300 K its phonons are strongly damped. Heat then also shifts their frequencies, which is left out, and can change the value by a third or more.", "A separate calculation of its harmonic spectrum, by frozen waves, found no imaginary mode at its own wavevectors."]}, "run_times": {"this_property": ["Drawing of randomly displaced supercells: 1 s on 4 vCPUs (Intel Xeon).", "r²SCAN single point, 182 runs: from 15 s (24 atoms, 32 k-points) to 1.7 min (40 atoms, 60 k-points) on 16 vCPUs (AMD EPYC), summing to 98 min.", "phono3py and FourPhonon, phonon Boltzmann transport with three-phonon scattering and randomly sampled four-phonon processes, after a fit of force constants to given forces (8 atoms, 1,210 three-phonon q-points): 2.7 min on 16 vCPUs (AMD EPYC).", "Together these used 27 vCPU-hours."]}}